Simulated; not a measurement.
{"formula": "Sr2Bi2O5", "space_group": "Pnma", "property": "the band gap in LAK, TASK, mTASK or HLE17, semilocal stand-ins for a hybrid", "method": {"name": "a meta-GGA made for gaps, starting from the crystal as relaxed in r²SCAN", "program": "VASP 6.6.1", "settings": {"functional": "LAK"}, "run_in": "LAK", "in_general": "Each meta-GGA is self-consistent on the ground state's structure and magnetic order, without spin–orbit coupling. Against measured gaps, our mean signed errors for s–p semiconductors and for insulators over 4.5 eV were: TASK +0.1 and −0.5 eV, mTASK +0.4 and +0.5, LAK −0.2 and −2.4, HLE17 −0.3 and −1.7, and r²SCAN −0.6 and −2.5. All were low for oxides with empty d shells, and TASK averaged −0.7 in oxides and fluorides. VASP gives the levels, and our own scripts find the band edges. Any check in GPAW calls Libxc through a wrapper of our own for LAK and HLE17, and makes some of its PAW files afresh.", "caveats": ["It has also been described in Cmcm. This is the ordered structure in its subgroup Pnma."]}, "values": {"band_gap_in_LAK_in_eV": 2.7, "excess_of_the_least_direct_gap_over_the_band_gap_in_LAK_in_eV": 0.05}, "structure": {"cell": {"a": 14.389, "b": 6.184, "c": 7.671}, "sites": [["Sr", "4c", 0.0533, 0.25, 0.1233], ["Sr", "4c", 0.0661, 0.25, 0.6267], ["Bi", "4c", 0.3089, 0.25, 0.3691], ["Bi", "4c", 0.3162, 0.25, 0.8837], ["O", "4c", 0.2582, 0.25, 0.6283], ["O", "8d", 0.0863, 0.5102, 0.3674], ["O", "8d", 0.0928, 0.511, 0.8821]], "relaxed_in": "r²SCAN", "starting_structure": "a calculated one from the Materials Project"}, "notes_on_the_results": {"notes": ["Band gap in LAK, by VASP, on the structure that r²SCAN gave: 2.70 eV, indirect, from Γ to a point near k = (0, 0.27, 0). At their nearest, the two edges' k-points lie 0.27 Å⁻¹ apart. The least direct gap is 2.75 eV, at a point near k = (0, 0.2, 0). Here k is in the reciprocal axes of the conventional cell.", "Band gap in r²SCAN itself, by our DFT code in the ground state: 2.67 eV, indirect, from Γ to a point near k = (0, 0.27, 0)."]}, "run_times": {"this_calculation": ["VASP, LAK ground state and band-edge search (36 atoms, 18 k-points): 40 min on 16 vCPUs (AMD EPYC)."]}}